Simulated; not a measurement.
{"material": "amorphous Al₄₂Te₅₈ oxide", "nominal_atomic_percent": {"Al": 15.05, "O": 64.16, "Te": 20.79}, "how_its_cells_were_made": "The learned potential PET-MAD-S 1.6 cooled 6 melts of about 101 atoms (starting temperature 3000 to 3600 K) at 65 to 80 K/ps, with its pressure corrected to DFT's, to 45% of their starting temperature, and then to 300 K in a few ps. VASP, in r²SCAN+rVV10 without spin, then relaxed each glass's atoms and volume at 0 K. Springs kept the hot anions from pairing. So fast a quench leaves more disorder than a real glass has, and the composition may really crystallise or unmix.", "cell": "Number 2 of 6. One cell's values scatter about the glass's.", "atoms_in_the_cell": {"Al": 14, "O": 63, "Te": 21}, "structure": {"method": "A learned potential's quench, last relaxed in r²SCAN+rVV10 by our DFT code.", "cubic_cell_side_angstrom": 11.252, "positions_angstrom": {"Al": [[6.15, 9.05, 6.21], [8.92, 9.82, 7.8], [1.09, 7.32, 10.53], [3.27, 4.87, 9.72], [7.17, 7.74, 8.44], [9.52, 1.94, 7.49], [4.7, 2.32, 8.89], [2.83, 9.36, 6.1], [6.04, 4.73, 1.82], [5.01, 10.81, 4.41], [10.74, 11.1, 1.98], [6.72, 3.05, 6.51], [10.27, 3.68, 9.69], [1.51, 2.67, 8.6]], "O": [[0.27, 7.37, 9.0], [7.35, 5.99, 8.86], [2.35, 10.65, 7.21], [3.23, 3.31, 8.79], [5.06, 5.12, 10.01], [9.48, 5.02, 10.61], [3.5, 1.36, 1.31], [10.79, 9.99, 8.1], [1.67, 2.54, 6.72], [11.24, 1.52, 8.37], [0.64, 4.07, 9.22], [9.17, 3.71, 3.96], [5.99, 3.15, 8.06], [9.14, 10.34, 6.03], [8.95, 7.86, 7.86], [3.59, 7.82, 1.45], [8.97, 0.49, 8.41], [5.37, 2.28, 10.51], [5.75, 7.45, 7.27], [3.64, 0.73, 4.78], [2.06, 7.92, 6.7], [2.5, 6.28, 10.53], [7.17, 9.39, 7.62], [10.91, 10.6, 3.65], [7.69, 1.3, 0.58], [7.58, 8.27, 2.19], [7.9, 1.72, 6.39], [7.06, 5.35, 0.53], [9.82, 1.32, 2.27], [5.24, 9.71, 3.03], [1.41, 6.78, 4.2], [4.46, 5.4, 1.98], [5.37, 2.9, 5.41], [9.22, 3.41, 8.33], [3.87, 6.28, 5.45], [5.87, 2.99, 1.77], [6.83, 5.18, 3.34], [9.76, 9.92, 1.12], [10.97, 3.96, 1.9], [8.92, 9.8, 9.82], [8.85, 7.62, 11.08], [10.08, 2.37, 10.92], [1.98, 9.64, 4.58], [4.51, 9.53, 5.68], [0.05, 6.66, 0.54], [10.94, 6.53, 6.37], [6.58, 10.77, 5.37], [0.96, 0.23, 1.1], [1.73, 8.92, 10.96], [0.95, 8.67, 2.23], [0.95, 2.11, 3.97], [3.44, 5.92, 8.13], [5.68, 1.01, 3.39], [6.77, 8.06, 4.84], [10.31, 1.73, 5.88], [7.48, 4.59, 6.04], [4.33, 9.86, 11.09], [4.38, 0.65, 8.45], [1.9, 1.56, 10.12], [6.43, 8.34, 9.98], [2.91, 4.04, 0.18], [2.21, 4.12, 2.94], [4.04, 9.1, 8.59]], "Te": [[5.65, 1.35, 0.85], [1.8, 6.25, 5.95], [9.54, 6.17, 0.84], [4.38, 2.27, 3.96], [6.85, 4.57, 9.96], [2.63, 9.41, 1.34], [4.88, 5.75, 6.95], [8.31, 5.25, 4.5], [8.17, 9.4, 0.3], [3.04, 10.72, 8.95], [8.27, 0.36, 5.04], [4.57, 8.18, 10.25], [0.38, 8.84, 4.02], [2.68, 5.49, 1.44], [0.42, 3.96, 3.61], [10.21, 6.42, 8.09], [1.81, 1.97, 0.71], [5.97, 7.97, 3.12], [9.0, 2.58, 1.21], [10.53, 11.23, 9.47], [0.88, 1.19, 5.69]]}}, "density": {"method": "The volume that VASP's r²SCAN+rVV10 gave after the learned potential's quench.", "known_error": "It was 4% from the measured density (root mean square) in 45 oxide glasses and dense films.", "g_per_cm3": 4.74}, "thermal_conductivity": {"method": "Calculated by the harmonic theory of Allen and Feldman, in r²SCAN+rVV10 without spin, by our plane-wave PAW DFT code. That relaxed the cell's atoms again at its volume, to 0.003 eV/Å, and found its force constants by perturbation theory, at 500 eV and Γ. They were interpolated to 4×4×4 wavevectors, with the long-ranged forces of the Born charges. A mode's diffusivity sums its couplings to the others by the heat flux, and we gave that sum's delta function a Gaussian's standard deviation of 1.1 meV, which is four spacings of the lower half of the modes. The modes have Bose–Einstein statistics, and the structure is frozen at every temperature. Anharmonicity, the long free paths of sound waves, any electrons' heat and a film's interfaces are left out.", "known_error": "It usually reads low, and it failed its check on films. For about 55 bulk oxide glasses at room temperature, it gave a median 0.8 of the measured value, and 0.65 to 1.1 for eight in ten. About a quarter of those were measured as diffusivities, which we multiplied by our own heat capacities. For 19 oxide and nitride films the median was 0.8 too, but that range was 0.5 to 1.6, and it predicted the changes between one laboratory's films no better than assuming none. In–Zn and In–Ga–Zn oxides read 0.45 to 0.75, and no oxide of Hf or Zr could be checked. Other temperatures are nearly unchecked, and the cold values can be much lower still, as Si₃N₄'s was at 100 K.", "at_300_k_w_per_m_k": 0.567, "along_x_y_and_z_at_300_k_w_per_m_k": [0.6, 0.532, 0.568], "by_temperature_w_per_m_k": {"100 K": 0.317, "150 K": 0.414, "200 K": 0.482, "250 K": 0.531, "300 K": 0.567, "400 K": 0.614, "500 K": 0.641, "600 K": 0.658}}, "dielectric_response": {"method": "Perturbation theory in r²SCAN+rVV10 by our DFT code, on a shifted 2×2×2 mesh, with the ions' part from the harmonic modes at Γ. One soft mode can dominate that part in a cell.", "known_error": "These weren't themselves checked against measurements. In 356 oxide cells both constants were a median 2% above those of a method in VASP, whose static constant erred by about 25% against measured oxides. That one was 1.6 to 1.8 times too high for five of nine films with much La or Zr, and only 0.4 to 0.6 of the four highest measured constants, those of Nb₂O₅, SrTa₂O₆, LaLuO₃ and a bismuth borate.", "electronic_dielectric_constant": 3.72, "static_dielectric_constant": 12.5, "mean_born_charges_e": {"Al": 3.08, "O": -1.97, "Te": 3.86}}, "run_times": ["r²SCAN+rVV10 relaxation, perturbation theory with a field and Allen–Feldman sums in our DFT code (98 atoms): 630 s on 16 vCPUs (AMD EPYC)."]}